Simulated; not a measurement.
{"formula": "PdTe0.5Bi0.5", "space_group": "P6_3/mmc", "property": "random alloy", "of": {"alloy": "PdTe1-xBix", "x": 0.5}, "method": {"name": "r²SCAN on a special quasirandom cell of 64 atoms, at 0 K and without the entropy of mixing", "program": "The DFT code, and icet 4.0 for the arrangement", "known_error": "We have no test on such alloys, and in our tests on eight alloys of two metals, the mixing energy missed the measured or fitted one by 17 meV per atom on average, and by 48 in Cu–Au."}, "notes": ["Neither end member was found to have moments, and the cell was calculated without spin.", "The distances are means over each shared site's 6 nearest atoms."], "structure": {"cell": {"a": 4.236, "c": 5.709}, "sites": [["Pd", "2a", 0, 0, 0], [{"Te": 0.5, "Bi": 0.5}, "2c", "1/3", "2/3", 0.25]], "relaxed_in": "r²SCAN", "starting_structure": "one between the relaxed PdTe and PdBi, both begun in the structure of PdTe, which is a measured one from the Crystallography Open Database"}, "values": {"mixing_energy_meV_per_atom": -11.8, "interaction_parameter_eV_per_shared_site": -0.094, "formation_energy_eV_per_atom": -0.337, "density_g_per_cm3": 10.29, "volume_Å3_per_atom": 22.18, "volume_above_vegards_law_percent": 0.0, "mean_nearest_neighbour_distances_Å": {"Pd–Te": 2.81, "Pd–Bi": 2.86}}, "ground_state": {"method": "r²SCAN", "program": "dft", "energy_above_hull_meV_per_atom": 17}, "notes_on_the_results": {"notes": ["Among measured and predicted phases the hull is of Pd2BiTe (P-6m2), and lies 29 meV per atom below the end members in this structure, from which the mixing energy is taken.", "The mixing energy takes the end members on the cell's own k-points, and would be −12.0 meV per atom with them on their usual meshes. In our tests on small cells of metals, the k-points left errors of up to 4 meV per atom in the mixing energy.", "The structure is the supercell's average, in PdTe's symmetry, and the atoms lie up to 0.13 Å from its sites. A learned potential took the relaxation's first steps, and DFT finished it.", "The formation energy is relative to fcc Pd (ferromagnetic in r²SCAN, unlike the real metal; the moments lower that metal by about 10 meV per Pd atom), trigonal Te and rhombohedral Bi.", "The crystal lies 17 meV per atom above another structure of this formula, one built by analogy with a form of Pd₂SbTe, in space group P-6m2. That structure has a formation energy of −0.354 eV per atom and 22.2 Å³ per atom, and is listed with 4 atoms in its primitive cell. On its own mesh of k-points, that structure's gap is zero in r²SCAN."]}, "run_times": {"this_property": ["r²SCAN single point, 4 runs (4 atoms): from 3 s (486 k-points, light settings) to 6 s (486 k-points, spin-polarised, light settings) on 4 vCPUs, summing to 18 s.", "r²SCAN relaxation, 2 runs (4 atoms, 4 steps): 4 s (567 k-points) and 21 s (3,072 k-points) on 4 vCPUs.", "r²SCAN single point with band energies (4 atoms, 700 k-points, bands at 218 k-points): 25 s on 4 vCPUs (Intel Xeon Platinum 8259CL).", "r²SCAN single point with density of states (4 atoms, 1,960 k-points): 7 s on 4 vCPUs (AMD EPYC 9R45).", "r²SCAN+SOC single point with density of states (4 atoms, 1,960 k-points): 9 s on 16 vCPUs (AMD EPYC).", "The learned potential PET-MAD, first guess at the structure, which DFT may not use (4 atoms): 11 s on 4 vCPUs (Intel Xeon).", "r²SCAN single point, 4 runs (4 atoms): from 8 s (108 k-points, spin-polarised) to 12 s (384 k-points, spin-polarised, light settings) on 4 vCPUs (Intel Xeon), summing to 39 s.", "r²SCAN single point, 3 runs: from 11 s (4 atoms, 1,280 k-points) to 8.6 min (64 atoms, 80 k-points) on 16 vCPUs, summing to 9.1 min.", "r²SCAN relaxation (4 atoms, 567 k-points, 5 steps): 14 s on 4 vCPUs (Intel Xeon).", "r²SCAN relaxation, 2 runs (4 steps): 12 s (4 atoms, 3,072 k-points) and 8.2 min (64 atoms, 36 k-points) on 16 vCPUs (Intel Xeon).", "r²SCAN single point with band energies (4 atoms, 567 k-points, bands at 218 k-points): 12 s on 4 vCPUs (Intel Xeon).", "The learned potential PET-MAD, relaxations of the shaken end members, with the choice of their supercell (64 atoms): 31 s on 4 vCPUs (Intel Xeon).", "icet and the learned potential PET-MAD, search for a special quasirandom structure, and its relaxation to start DFT from (64 atoms): 32 s on 4 vCPUs (AMD EPYC).", "Together these used 4.9 vCPU-hours.", "Of these, the runs added for a random alloy's supercell (methods run: r²SCAN, a learned potential) used 4.9 vCPU-hours.", "A calculation may also rest on runs that weren't added for it.", "Its runs, timed or not, include those on its pure end members."]}}